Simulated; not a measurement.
{"film": "amorphous In–Ga oxide (In:Ga = 1:1)", "defect": "an oxygen vacancy", "method": "Plane-wave PAW DFT in VASP 6.6.1, with the potentials In_d, Ga_d_GW, Zn, O and H, at 450 eV, in a periodic amorphous cell of about 72 metal atoms, made self-consistent at the one k-point (¼, ¼, ¼). Each run begins with a rough one in PBEsol, which in a charged cell gives a BRMIX warning, as it starts from neutral atoms. Every run is a single point at a structure that r²SCAN relaxed in our DFT code, in a cell that a learned potential had quenched. A defect's structure is a minimum from a search about one site. It needn't be the lowest there, nor its charge the stable one. The cell has one defect for about 100 O, and a uniform background cancels any charge. Its O are matched to the perfect film's by the least movement, which also names any vacant site, and a distance from the defect is from the nearest of that site and its H. r²SCAN and LAK are meta-GGAs, and HSE06 is a screened hybrid. A quadrupole coupling, as NMR sees it, is C_Q = eQV_zz/h, where V_zz is the largest principal value in size of the electric field gradient at the nucleus, with the atoms at rest and no spin. η is that tensor's asymmetry, from 0 to 1, and near 1 the sign of C_Q means little. Q is 2.85783 for ²H, −25.58 for ¹⁷O, 772 for ¹¹⁵In, 107 for ⁷¹Ga and 122 for ⁶⁷Zn, in mb (Pyykkö, Mol. Phys. 116, 1328, 2018), the last good to 8%. The cores are frozen, so their polarisation is left out. The atoms described are any H, any hydroxyl's O, the nearest metal to any H on metal and, where electrons are trapped, the nearby metal or pair of metals whose spheres gain most s electrons in r²SCAN. Beside an H, those must also match the metals that hold the electrons in our DFT code. If that leaves no O or no metal, the most changed one is added, which is that within 4 Å whose 1s level the defect moves most, up or down. In, Ga and Zn count as bonded to O within 2.65, 2.35 and 2.5 Å, and to H within 2.45, 2.2 and 2.25, and H to O within 1.3.", "film's_making": "The film is modelled by 8 cubic, periodic and stoichiometric cells of 180 atoms, with no surface and no hydrogen of their own. A learned potential cooled each from a melt, at 10 K/ps from 1,900 to 700 K, at no pressure. r²SCAN relaxed the cells to zero pressure, though a cube keeps a shear stress of about 1 GPa, and aged them: it put a vacancy (neutral, and +2) or a proton at each O, or a hydride beside each metal atom, relaxed, undid that and relaxed again, and kept any form that was over 0.04 eV lower with no O–O or metal–metal bond. A wider search can still find lower ones. A sputtered or ALD film isn't made so, and its structure may differ.", "known_errors": "Against PySCF's r²SCAN with all electrons in 11 small molecules, the gradients at In, Ga and Zn were on average 10 to 12% too small with the usual potentials, and 2 to 4% with semicore ones, which free the next s and p shells. With either they were about 4% too small at O, and 3% too large at H. In four cells of amorphous InGaZnO₄, semicore potentials raised In's by 10%, Ga's by 9% and Zn's by 4%. No value here is corrected for that. In five defects' cells with the usual potentials, a cutoff of 600 eV or four k-points moved an element's in r²SCAN by under 1% on average. No larger cell was tried, and no second code has repeated a film.", "lab_check": "Against seven measured couplings of Zn, Ga and O in crystalline oxides and hydroxides, r²SCAN's median miss was 20%, which misses our bar of 15%, LAK's 20% and HSE06's 18%. r²SCAN's were 20 to 26% too small at three Ga, 43% at the one Zn, and up to 17% too large at three O. With semicore potentials, which we tried afterwards, its median miss was 18%. We found none at In or H, or in a film.", "series": "Quadrupole couplings: oxygen vacancies in amorphous In–Ga oxide (In:Ga = 1:1)", "cell": {"name": "cell 7, site 116", "atoms_with_no_defect": "In36 Ga36 O108", "side_Å": 13.26, "film's_density_g/cm³": 6.02}, "charge": "+2", "metals_about_the_vacant_site_in_the_perfect_film": "Ga3", "atoms_within_4_Å_of_the_defect_or_described_below,_by_their_numbers_in_this_cell,_xyz_in_Å": "the vacant site: 0.00 0.00 0.00; O 167: 0.50 0.14 -1.79; Ga 68: -0.89 1.26 -1.23; O 151: 1.68 -0.56 0.94; Ga 41: 1.86 -0.75 -0.88; Ga 60: 0.32 -0.35 2.29; O 149: -1.87 1.61 0.45; O 161: -1.50 -0.63 2.37; O 141: 1.16 -2.37 -1.55; O 106: -2.18 0.37 -2.16; Ga 39: -2.80 0.36 1.45; O 90: -0.11 2.92 -1.45; O 133: 0.48 1.36 2.97; O 95: 1.99 2.57 0.81; O 136: -3.21 -1.13 0.35; In 15: -2.47 -1.74 -1.85; O 124: 0.89 -1.95 3.00; In 26: 0.15 -3.69 -0.30; Ga 55: 2.46 -2.06 1.92; In 4: 0.53 -1.47 -3.42; Ga 50: 0.71 3.06 2.15; O 160: 3.49 -0.77 -1.75", "nuclei": [{"nucleus": "¹⁷O of atom 160", "is": "the most changed O within 4 Å", "neighbours_(and_how_many_O_each_metal_has)": "Ga at 1.85 Å (4 O), In at 2.10 Å (5 O), In at 2.18 Å (6 O)", "from_the_defect_Å": 3.98, "in_the_perfect_film": "Ga at 1.93 Å (5 O), In at 2.05 Å (5 O), In at 2.17 Å (6 O)", "moved_from_there_Å": 0.05, "in_the_perfect_film_in_r²SCAN": {"C_Q_MHz": 6.02, "η": 0.47}, "C_Q_MHz": {"r²SCAN": 6.37, "LAK": 6.01, "HSE06": 6.58}, "η": {"r²SCAN": 0.36, "LAK": 0.39, "HSE06": 0.35}}, {"nucleus": "¹¹⁵In of atom 4", "is": "the most changed metal within 4 Å", "neighbours": "O at 2.06, 2.10, 2.15, 2.17 and 2.29 Å; nearest metal Ga at 2.96 Å", "from_the_defect_Å": 3.76, "in_the_perfect_film": "O at 2.07, 2.10, 2.11, 2.14 and 2.19 Å; nearest metal Ga at 3.01 Å", "moved_from_there_Å": 0.23, "in_the_perfect_film_in_r²SCAN": {"C_Q_MHz": 130, "η": 0.75}, "C_Q_MHz": {"r²SCAN": 184, "LAK": 180, "HSE06": 192}, "η": {"r²SCAN": 0.88, "LAK": 0.89, "HSE06": 0.89}}], "other_atoms_within_4_Å": {"columns": "the atom (and its neighbours), its distance from the defect in Å, C_Q in MHz in the perfect film in r²SCAN, the same here in r²SCAN, LAK and HSE06, and η here in r²SCAN", "rows": ["O 167 (InGa2) 1.87 4.19 5.86 5.53 6.05 0.52", "Ga 68 (4 O) 1.98 16.0 29.4 29.4 30.3 0.65", "O 151 (Ga3) 2.00 5.05 5.00 4.68 5.15 0.73", "Ga 41 (4 O, was 5 O) 2.19 11.4 12.7 12.9 13.3 0.69", "Ga 60 (4 O) 2.34 -10.4 28.4 28.3 29.3 0.45", "O 149 (InGa2) 2.51 5.61 6.07 5.70 6.30 0.54", "O 161 (In2Ga2) 2.88 3.01 3.38 3.19 3.50 0.59", "O 141 (In2Ga) 3.06 4.40 4.43 4.06 4.65 0.57", "O 106 (In2Ga) 3.10 6.15 6.45 6.04 6.72 0.31", "Ga 39 (4 O) 3.17 12.6 -9.9 -10.1 -10.5 0.97", "O 90 (InGa2) 3.26 5.36 5.44 5.04 5.66 0.61", "O 133 (Ga3) 3.30 6.31 6.63 6.25 6.80 0.45", "O 95 (InGa2) 3.35 5.69 5.50 5.16 5.69 0.58", "O 136 (In3Ga) 3.42 -2.26 -1.95 -1.90 -1.95 0.60", "In 15 (5 O) 3.55 256 252 247 265 0.75", "O 124 (Ga3) 3.68 5.18 5.12 4.89 5.25 0.68", "In 26 (5 O) 3.71 240 192 190 204 0.61", "Ga 55 (5 O) 3.74 -21.6 20.9 21.0 21.3 0.97", "Ga 50 (4 O) 3.81 12.6 -10.6 -10.7 -11.1 0.82"]}, "run_times": ["r²SCAN ground state, with core levels and field gradients, in VASP, 2 runs (179 to 180 atoms): 495 to 663 s each on 16 vCPUs (AMD EPYC).", "LAK ground state, with core levels and field gradients, in VASP (179 atoms): 732 s on 16 vCPUs (Intel Xeon).", "HSE06 ground state, with core levels and field gradients, in VASP (179 atoms): 3,161 s on 16 vCPUs (AMD EPYC)."]}